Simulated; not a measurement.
{"series": "Ions by the loss of O from SO2X2, in the gas", "what_changes": "the ligand X", "about": "These values are gathered from the members' own records, and the series may have further members that aren't given here. A pair of members is compared in the methods that have both. The methods disagree on it if two put it in opposite orders, each by more than any stated margin, and it's otherwise too close to tell if one is within that margin. Signs are counted likewise. A percentage is null where the mean size is within the margin. Agreement between methods doesn't show that they're right.", "quantities": [{"quantity": "the threshold at 0 K of dissociative attachment, with the electron on what is lost, in eV", "methods_and_checks": ["A threshold is the least energy that an electron has to bring for the parts at rest, with no barrier or resonance calculated, and a negative one means that the step gives out energy. Single points in PySCF, in a triple-zeta basis with diffuse functions (quadruple zeta for CCSD(T)), on ωB97X-D3(BJ) structures, with a shared spin–orbit shift and, unless the value is vertical, zero-point energy. A member may never have been made. Each ion has the lowest form that any start reached. Other isomers weren't searched for, and may lie lower. Thresholds of attachment aren't checked against measurements."], "members": [{"member": "e⁻ + SO2H2 → S(O)H2 + O⁻ (X = H)", "ωB97M-V": 2.82, "PBE0-D3(BJ)": 2.98, "r²SCAN-D4": 3.0, "B2GP-PLYP-D3(BJ)": 2.92, "CCSD(T)": 2.95}, {"member": "e⁻ + SO2F2 → SOF2 + O⁻ (X = F)", "ωB97M-V": 2.62, "PBE0-D3(BJ)": 2.81, "r²SCAN-D4": 2.81, "B2GP-PLYP-D3(BJ)": 2.69, "CCSD(T)": 2.78}, {"member": "e⁻ + SO2Cl2 → SOCl2 + O⁻ (X = Cl)", "ωB97M-V": 2.49, "PBE0-D3(BJ)": 2.61, "r²SCAN-D4": 2.6, "B2GP-PLYP-D3(BJ)": 2.52, "CCSD(T)": 2.6}, {"member": "e⁻ + SO2Br2 → SOBr2 + O⁻ (X = Br)", "ωB97M-V": 2.46, "PBE0-D3(BJ)": 2.56, "r²SCAN-D4": 2.54, "B2GP-PLYP-D3(BJ)": 2.48, "CCSD(T)": 2.53}, {"member": "e⁻ + SO2I2 → SOI2 + O⁻ (X = I)", "ωB97M-V": 2.52, "PBE0-D3(BJ)": 2.6, "r²SCAN-D4": 2.58, "B2GP-PLYP-D3(BJ)": 2.53, "CCSD(T)": 2.56}], "agreement": {"margin": 0.05, "all methods": {"on_each_member's_sign": {"agree": 5, "disagree": 0}, "on_each_pair's_order": {"agree": 7, "disagree": 0, "too_close_to_tell": 3}}, "PBE0-D3(BJ) against ωB97M-V": {"on_each_member's_sign": {"agree": 5, "disagree": 0}, "on_each_pair's_order": {"agree": 7, "disagree": 0, "too_close_to_tell": 3}, "mean_difference": 0.13, "mean_absolute_difference_as_percent_of_the_mean_size": 5.0, "mean_absolute_difference_in_changes_between_members_as_percent_of_their_mean_size": 32.9}, "r²SCAN-D4 against ωB97M-V": {"on_each_member's_sign": {"agree": 5, "disagree": 0}, "on_each_pair's_order": {"agree": 7, "disagree": 0, "too_close_to_tell": 3}, "mean_difference": 0.124, "mean_absolute_difference_as_percent_of_the_mean_size": 4.8, "mean_absolute_difference_in_changes_between_members_as_percent_of_their_mean_size": 42.4}, "B2GP-PLYP-D3(BJ) against ωB97M-V": {"on_each_member's_sign": {"agree": 5, "disagree": 0}, "on_each_pair's_order": {"agree": 7, "disagree": 0, "too_close_to_tell": 3}, "mean_difference": 0.046, "mean_absolute_difference_as_percent_of_the_mean_size": 1.8, "mean_absolute_difference_in_changes_between_members_as_percent_of_their_mean_size": 27.1}, "CCSD(T) against ωB97M-V": {"on_each_member's_sign": {"agree": 5, "disagree": 0}, "on_each_pair's_order": {"agree": 7, "disagree": 0, "too_close_to_tell": 3}, "mean_difference": 0.102, "mean_absolute_difference_as_percent_of_the_mean_size": 4.0, "mean_absolute_difference_in_changes_between_members_as_percent_of_their_mean_size": 35.3}}}, {"quantity": "the threshold at 0 K of dissociative ionisation, in eV", "methods_and_checks": ["A threshold is the least energy that an electron has to bring for the parts at rest, with no barrier or resonance calculated, and a negative one means that the step gives out energy. Single points in PySCF, in a triple-zeta basis with diffuse functions (quadruple zeta for CCSD(T)), on ωB97X-D3(BJ) structures, with a shared spin–orbit shift and, unless the value is vertical, zero-point energy. A member may never have been made. Each ion has the lowest form that any start reached. Other isomers weren't searched for, and may lie lower. The check that follows covers only the members that are marked as within it. On 16 measured thresholds of dissociative ionisation (of halomethanes, three hydrides and three carbonyls), ωB97M-V is off by a mean of 0.25 eV (2.1%), which passes the limit of 3% that was set beforehand, as do its trends."], "members": [{"member": "e⁻ + SO2H2 → S(O)H2⁺ + O + 2 e⁻ (X = H)", "ωB97M-V": 14.27, "PBE0-D3(BJ)": 14.26, "r²SCAN-D4": 14.36, "B2GP-PLYP-D3(BJ)": 14.35, "CCSD(T)": 14.41}, {"member": "e⁻ + SO2F2 → SOF2⁺ + O + 2 e⁻ (X = F)", "ωB97M-V": 16.26, "PBE0-D3(BJ)": 16.18, "r²SCAN-D4": 16.19, "B2GP-PLYP-D3(BJ)": 16.28, "CCSD(T)": 16.37}, {"member": "e⁻ + SO2Cl2 → SOCl2⁺ + O + 2 e⁻ (X = Cl)", "ωB97M-V": 14.68, "PBE0-D3(BJ)": 14.57, "r²SCAN-D4": 14.63, "B2GP-PLYP-D3(BJ)": 14.65, "CCSD(T)": 14.76}, {"member": "e⁻ + SO2Br2 → SOBr2⁺ + O + 2 e⁻ (X = Br)", "ωB97M-V": 14.17, "PBE0-D3(BJ)": 14.05, "r²SCAN-D4": 14.12, "B2GP-PLYP-D3(BJ)": 14.13, "CCSD(T)": 14.22}, {"member": "e⁻ + SO2I2 → SOI2⁺ (rearranged) + O + 2 e⁻ (X = I)", "note": "SOI2⁺ has 1 new I–I contact at a bonding distance (3.04 Å). So this value isn't comparable with an intact ion's.", "ωB97M-V": 13.31, "PBE0-D3(BJ)": 13.14, "r²SCAN-D4": 13.21, "B2GP-PLYP-D3(BJ)": 13.08, "CCSD(T)": 13.21}], "agreement": {"margin": 0.05, "all methods": {"on_each_member's_sign": {"agree": 5, "disagree": 0}, "on_each_pair's_order": {"agree": 10, "disagree": 0}}, "PBE0-D3(BJ) against ωB97M-V": {"on_each_member's_sign": {"agree": 5, "disagree": 0}, "on_each_pair's_order": {"agree": 10, "disagree": 0}, "mean_difference": -0.098, "mean_absolute_difference_as_percent_of_the_mean_size": 0.7, "mean_absolute_difference_in_changes_between_members_as_percent_of_their_mean_size": 5.6}, "r²SCAN-D4 against ωB97M-V": {"on_each_member's_sign": {"agree": 5, "disagree": 0}, "on_each_pair's_order": {"agree": 10, "disagree": 0}, "mean_difference": -0.036, "mean_absolute_difference_as_percent_of_the_mean_size": 0.5, "mean_absolute_difference_in_changes_between_members_as_percent_of_their_mean_size": 6.2}, "B2GP-PLYP-D3(BJ) against ωB97M-V": {"on_each_member's_sign": {"agree": 5, "disagree": 0}, "on_each_pair's_order": {"agree": 10, "disagree": 0}, "mean_difference": -0.04, "mean_absolute_difference_as_percent_of_the_mean_size": 0.6, "mean_absolute_difference_in_changes_between_members_as_percent_of_their_mean_size": 10.6}, "CCSD(T) against ωB97M-V": {"on_each_member's_sign": {"agree": 5, "disagree": 0}, "on_each_pair's_order": {"agree": 10, "disagree": 0}, "mean_difference": 0.056, "mean_absolute_difference_as_percent_of_the_mean_size": 0.7, "mean_absolute_difference_in_changes_between_members_as_percent_of_their_mean_size": 8.4}}}, {"quantity": "the threshold at 0 K of dissociative attachment, with the electron on what remains, in eV", "methods_and_checks": ["A threshold is the least energy that an electron has to bring for the parts at rest, with no barrier or resonance calculated, and a negative one means that the step gives out energy. Single points in PySCF, in a triple-zeta basis with diffuse functions (quadruple zeta for CCSD(T)), on ωB97X-D3(BJ) structures, with a shared spin–orbit shift and, unless the value is vertical, zero-point energy. A member may never have been made. Each ion has the lowest form that any start reached. Other isomers weren't searched for, and may lie lower. Thresholds of attachment aren't checked against measurements."], "members": [{"member": "e⁻ + SO2H2 → S(O)H2⁻ (as loosely held pieces) + O (X = H)", "note": "S(O)H2⁻ has 1 stretched or broken S–O bond (3.12 Å), 1 stretched or broken S–H bond (2.11 Å) and 1 new O–H contact at a bonding distance (1.01 Å). Without the long bonds, its pieces are SH (Hirshfeld charge -0.76) and OH (Hirshfeld charge -0.24). So this value isn't comparable with an intact ion's.", "ωB97M-V": 3.48, "PBE0-D3(BJ)": 3.53, "r²SCAN-D4": 3.61, "B2GP-PLYP-D3(BJ)": 3.5, "CCSD(T)": 3.52}, {"member": "e⁻ + SO2F2 → SOF2⁻ + O (X = F)", "ωB97M-V": 2.98, "PBE0-D3(BJ)": 2.97, "r²SCAN-D4": 3.03, "B2GP-PLYP-D3(BJ)": 2.87, "CCSD(T)": 3.12}, {"member": "e⁻ + SO2Cl2 → SOCl2⁻ + O (X = Cl)", "ωB97M-V": 1.53, "PBE0-D3(BJ)": 1.49, "r²SCAN-D4": 1.5, "B2GP-PLYP-D3(BJ)": 1.39, "CCSD(T)": 1.59}, {"member": "e⁻ + SO2Br2 → SOBr2⁻ + O (X = Br)", "ωB97M-V": 1.26, "PBE0-D3(BJ)": 1.19, "r²SCAN-D4": 1.22, "B2GP-PLYP-D3(BJ)": 1.14, "CCSD(T)": 1.29}, {"member": "e⁻ + SO2I2 → SOI2⁻ + O (X = I)", "ωB97M-V": 1.15, "PBE0-D3(BJ)": 1.06, "r²SCAN-D4": 1.08, "B2GP-PLYP-D3(BJ)": 1.07, "CCSD(T)": 1.2}], "agreement": {"margin": 0.05, "all methods": {"on_each_member's_sign": {"agree": 5, "disagree": 0}, "on_each_pair's_order": {"agree": 10, "disagree": 0}}, "PBE0-D3(BJ) against ωB97M-V": {"on_each_member's_sign": {"agree": 5, "disagree": 0}, "on_each_pair's_order": {"agree": 10, "disagree": 0}, "mean_difference": -0.032, "mean_absolute_difference_as_percent_of_the_mean_size": 2.5, "mean_absolute_difference_in_changes_between_members_as_percent_of_their_mean_size": 5.3}, "r²SCAN-D4 against ωB97M-V": {"on_each_member's_sign": {"agree": 5, "disagree": 0}, "on_each_pair's_order": {"agree": 10, "disagree": 0}, "mean_difference": 0.008, "mean_absolute_difference_as_percent_of_the_mean_size": 3.1, "mean_absolute_difference_in_changes_between_members_as_percent_of_their_mean_size": 7.7}, "B2GP-PLYP-D3(BJ) against ωB97M-V": {"on_each_member's_sign": {"agree": 5, "disagree": 0}, "on_each_pair's_order": {"agree": 10, "disagree": 0}, "mean_difference": -0.086, "mean_absolute_difference_as_percent_of_the_mean_size": 4.5, "mean_absolute_difference_in_changes_between_members_as_percent_of_their_mean_size": 5.6}, "CCSD(T) against ωB97M-V": {"on_each_member's_sign": {"agree": 5, "disagree": 0}, "on_each_pair's_order": {"agree": 10, "disagree": 0}, "mean_difference": 0.064, "mean_absolute_difference_as_percent_of_the_mean_size": 3.1, "mean_absolute_difference_in_changes_between_members_as_percent_of_their_mean_size": 3.8}}}]}